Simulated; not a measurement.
{"formula": "Zn2InSbO6", "space_group": "R3", "property": "phonon spectrum", "method": {"name": "harmonic phonons by finite displacements in r²SCAN", "program": "The DFT code for the forces and phonopy 4.13 for the interpolation, with our own scripts for the force constants and sums", "known_error": "In our tests of r²SCAN on insulators without moments, the highest optical frequency at Γ, without any longitudinal shift, was typically 1.3% from the measured one (91 crystals) and the entropy at 298 K 1.2% (62), with nine in ten within about 6 and 4%, but one soft polar mode was 30% too low."}, "notes": ["The force constants are from frozen waves at 4 distinct wavevectors, on a superlattice that is at least 10 Å across.", "The LO–TO splitting is from Born charges and ε∞ found by perturbation theory with r²SCAN.", "The optical frequencies at Γ are without the shift of the longitudinal modes.", "The sums over the modes are given whether or not the crystal survives to each temperature, and leave out anharmonicity and thermal expansion.", "An instability between the calculated wavevectors could be missed, as could a weak one to a uniform strain.", "The Debye temperature is that of a Debye spectrum with the same mean frequency, and can lie far from the usual one, which rests on the sound waves.", "The dispersion's lines are in the reciprocal axes of the conventional cell, and run from Γ up to the wave that doubles the primitive cell. A point with * is interpolated, which is least sure for the lowest branches, and can make a real mode imaginary. At ζ = 0 the longitudinal modes have their shift for that direction.", "Wavevectors q are in the reciprocal axes of the conventional cell.", "The values leave out spin–orbit coupling.", "The remaining notes are on the crystal's structure and ground state.", "The gap of an oxide of Zn, Cd, In or tetravalent Sn in r²SCAN is often half the real one."], "values": {"has_imaginary_modes": false, "highest_frequency_cm-1": 708, "optical_frequencies_at_gamma_cm-1": [106, 132, 149, 149, 184, 184, 198, 217, 217, 255, 255, 298, 298, 307, 397, 412, 412, 444, 489, 489, 527, 541, 541, 612, 648, 648, 701], "highest_longitudinal_frequency_at_gamma_cm-1": 706, "frequencies_at_zone_boundary_cm-1": {"q = (0, 1/2, 1)": [82, 101, 113, 120, 130, 137, 152, 163, 179, 204, 214, 236, 257, 282, 311, 315, 318, 373, 397, 457, 469, 482, 493, 559, 563, 615, 620, 634, 672, 695], "q = (1/2, 0, 1/2)": [87, 93, 100, 108, 121, 140, 171, 182, 188, 211, 215, 228, 240, 269, 295, 314, 353, 358, 391, 441, 467, 485, 500, 557, 572, 586, 603, 631, 694, 706], "q = (0, 0, 3/2)": [91, 91, 109, 113, 113, 119, 192, 198, 203, 203, 228, 228, 265, 265, 291, 291, 364, 393, 421, 421, 472, 479, 479, 544, 590, 590, 616, 616, 695, 708]}, "dispersion_cm-1": {"(ζ, 0, 0)": {"ζ = 0": [0, 0, 0, 106, 132, 149, 156, 184, 185, 198, 217, 239, 255, 258, 299, 300, 307, 397, 412, 444, 460, 489, 527, 535, 541, 584, 612, 648, 701, 706], "ζ = 3/4*": [79, 88, 106, 116, 127, 144, 162, 177, 198, 205, 212, 230, 260, 278, 290, 318, 336, 375, 409, 443, 461, 489, 501, 538, 571, 592, 615, 633, 691, 702], "ζ = 3/2": [82, 101, 113, 120, 130, 137, 152, 163, 179, 204, 214, 236, 257, 282, 311, 315, 318, 373, 397, 457, 469, 482, 493, 559, 563, 615, 620, 634, 672, 695]}, "(ζ, ζ, 0)": {"ζ = 0": [0, 0, 0, 106, 132, 149, 156, 184, 185, 198, 217, 239, 255, 258, 299, 300, 307, 397, 412, 444, 460, 489, 527, 535, 541, 584, 612, 648, 701, 706], "ζ = 1/3*": [83, 95, 103, 120, 128, 137, 150, 165, 194, 205, 218, 229, 256, 270, 302, 321, 342, 359, 387, 451, 465, 483, 497, 562, 570, 599, 609, 633, 683, 701], "ζ = 1/2": [82, 101, 113, 120, 130, 137, 152, 163, 179, 204, 214, 236, 257, 282, 311, 315, 318, 373, 397, 457, 469, 482, 493, 559, 563, 615, 620, 634, 672, 695]}, "(0, 0, ζ)": {"ζ = 0": [0, 0, 0, 107, 149, 149, 153, 184, 184, 217, 217, 255, 255, 257, 299, 299, 385, 397, 412, 412, 448, 489, 489, 541, 541, 549, 648, 648, 696, 706], "ζ = 3/4*": [58, 58, 99, 112, 131, 137, 145, 184, 197, 217, 236, 240, 244, 274, 289, 299, 372, 396, 415, 417, 461, 484, 487, 547, 558, 560, 637, 639, 695, 707], "ζ = 3/2": [91, 91, 109, 113, 113, 119, 192, 198, 203, 203, 228, 228, 265, 265, 291, 291, 364, 393, 421, 421, 472, 479, 479, 544, 590, 590, 616, 616, 695, 708]}}, "density_of_states": {"bin_width_cm-1": 40, "percent_of_modes": [0, 2, 11, 10, 8, 10, 6, 7, 4, 5, 2, 6, 7, 3, 6, 7, 1, 6]}, "mean_frequency_cm-1": 344, "mean_frequency_by_element_cm-1": {"Zn": 173, "In": 175, "Sb": 240, "O": 446}, "debye_temperature_of_the_mean_frequency_K": 659, "widest_gap_cm-1": 24, "branch_groups": [{"branches": 21, "range_cm-1": [0, 472], "kinetic_energy_percent": {"O": 45, "Zn": 28, "In": 14, "Sb": 13}}, {"branches": 2, "range_cm-1": [479, 527], "kinetic_energy_percent": {"O": 94}}, {"branches": 5, "range_cm-1": [535, 648], "kinetic_energy_percent": {"O": 96}}, {"branches": 2, "range_cm-1": [672, 708], "kinetic_energy_percent": {"O": 96}}], "zero_point_energy_meV_per_atom": 63.9, "vibrational_free_energy_meV_per_atom": {"50 K": 64, "100 K": 62, "200 K": 53, "298 K": 35, "600 K": -54, "1000 K": -228}, "vibrational_entropy_J_per_K_mol_atoms": {"50 K": 1.3, "100 K": 5.1, "200 K": 13.3, "298 K": 20.3, "600 K": 35.4, "1000 K": 47.6}, "isochoric_heat_capacity_J_per_K_mol_atoms": {"50 K": 3.1, "100 K": 8.3, "200 K": 15.5, "298 K": 19.4, "600 K": 23.2, "1000 K": 24.3}, "isochoric_specific_heat_at_298_K_J_per_g_K": 0.418, "mean_on_site_force_constant_N_per_m": {"Zn": 148, "In": 266, "Sb": 561, "O": 214}, "rms_displacement_along_one_axis_at_298_K_Å": {"Zn": 0.084, "In": 0.064, "Sb": 0.056, "O": 0.079}, "rms_displacement_along_one_axis_at_0_K_Å": {"Zn": 0.043, "In": 0.032, "Sb": 0.029, "O": 0.055}, "rms_displacement_by_axis_at_298_K_Å": {"Zn": {"c": 0.099, "perpendicular to c": 0.075}, "In": {"c": 0.068, "perpendicular to c": 0.062}, "Sb": {"c": 0.058, "perpendicular to c": 0.055}, "O": {"c": 0.086, "perpendicular to c": 0.075}}}, "structure": {"cell": {"a": 5.281, "c": 14.074}, "sites": [["Zn", "3a", 0, 0, 0], ["Zn", "3a", 0, 0, 0.4951], ["In", "3a", 0, 0, 0.218], ["Sb", "3a", 0, 0, 0.7113], ["O", "9b", 0.0022, 0.7089, 0.6197], ["O", "9b", 0.0271, 0.339, 0.7808]], "relaxed_in": "r²SCAN", "starting_structure": "a calculated one, made by putting other elements into a structure from the Materials Project or the Crystallography Open Database and relaxing it with the learned potential PET-OMat"}, "ground_state": {"method": "r²SCAN", "program": "dft", "energy_above_hull_meV_per_atom": 13, "magnetic_order": "none"}, "notes_on_the_results": {"notes": ["The zone's boundary is listed only where a wave doubles the cell. The softest mode there has 47% of its kinetic energy on Zn, 20% on In, 19% on Sb and 14% on O. Zn moves furthest."]}, "run_times": {"this_property": ["r²SCAN single point, 93 runs: from 9 s (10 atoms, 6×6×6 k-mesh) to 2.5 min (20 atoms, 108 k-points) on 4 vCPUs, summing to 52 min.", "r²SCAN DFPT permittivity and Born charges with their ground state (10 atoms, 5×5×5 k-mesh, further k-points of its own for the field's response): 67 s on 4 vCPUs (Intel Xeon Platinum 8488C).", "phonopy, phonon spectrum and thermal properties from given force constants (10 atoms): 6 s on 4 vCPUs (Intel Xeon).", "phonopy, phonon density of states from given force constants (10 atoms): 3 s on 4 vCPUs (AMD EPYC).", "phonopy, phonon dispersion from given force constants (10 atoms): 1 s on 4 vCPUs (Intel Xeon).", "Together these used 3.6 vCPU-hours."]}}